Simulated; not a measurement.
{"formula": "SrGe2S5", "space_group": "Fd-3m", "property": "band gap under pressure", "method": {"name": "r²SCAN+rVV10, from cells of slightly less and more volume with the shape and atoms relaxed, at 0 K", "program": "dft", "known_error": "In our tests of r²SCAN on nine mostly stiff crystals without moments, the gap's dE/d ln V was on average 1.0 eV from the measured one and its dE/dP 7 meV per GPa, though a soft crystal's error per GPa can be many times that."}, "notes": ["The remaining notes are on the crystal's structure and ground state.", "The gap in r²SCAN+rVV10 is typically 20 to 30% too narrow, by our tests."], "structure": {"origin_choice": 2, "cell": {"a": 14.666}, "sites": [["Sr", "16c", 0, 0, 0], ["Ge", "32e", 0.2903, 0.2903, 0.2903], ["S", "32e", 0.2059, 0.2059, 0.2059], ["S", "48f", 0.4472, 0.125, 0.125]], "relaxed_in": "r²SCAN+rVV10", "starting_structure": "a guess, made by putting other elements into another crystal's structure, and relaxing or resizing it with learned potentials"}, "values": {"gap_slope_with_pressure_meV_per_GPa": -52.0, "gap_slope_with_log_volume_eV": 1.95, "least_direct_gap_slope_with_log_volume_eV": 1.95, "hydrostatic_bulk_modulus_GPa": 37.5}, "ground_state": {"method": "r²SCAN+rVV10", "program": "dft", "energy_above_hull_meV_per_atom": 3, "band_gap_eV": 2.55, "magnetic_order": "none"}, "notes_on_the_results": {"notes": ["With 2% less and more volume (steps of 0.02 in ln V), and the shape and atoms relaxed, the pressure changes by +0.79 and −0.71 GPa, which is a bulk modulus of 37.5 GPa.", "The r²SCAN+rVV10 gap changes by −40 meV when squeezed and by +38 meV when stretched, so dE/d ln V is 1.95 eV and dE/dP is −52.0 meV per GPa.", "The gap stays direct, so the least direct gap has nearly the same slope."]}, "run_times": {"this_property": ["r²SCAN+rVV10 relaxation in a fixed cell, 3 runs (32 atoms, 4×4×4 k-mesh): from 18 s (2 steps) to 46 s (4 steps) on 16 vCPUs (AMD EPYC), summing to 97 s.", "r²SCAN+rVV10 single point with band energies, 3 runs (32 atoms, 16 k-points, bands at 16 k-points): 11 to 15 s each on 16 vCPUs (AMD EPYC), summing to 41 s.", "Together these used 37 vCPU-minutes."]}}